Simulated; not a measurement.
{"material": "amorphous Si₄₈Y₃₆Ta₁₆ oxide", "family": "silicate, aluminate and oxynitride glasses", "design": {"Al": 0, "Mg": 0, "Sr": 0, "La": 0, "Y": 36, "Sc": 0, "Ta": 16, "Ti": 0, "nitrogen": 0}, "nominal_atomic_percent": {"Si": 16.55, "Y": 12.41, "Ta": 5.52, "O": 65.52}, "method": "A learned potential (a NEP fitted to r²SCAN) cooled 16 melts of about 401 atoms from 3736 K at 7 K/ps in LAMMPS. Anions were kept from pairing in the melts, and any percentage of N in the name is of the anions. The densities and neighbours are the potential's, at 300 K, over the 16 that stayed amorphous. The mean coordination counts the anions around a cation, which lie within 2.1 Å of Si, 2.6 Å of Ta and 3 Å of Y. The neighbours are counted in the same way. The rest are means over small cells, which the potential quenched faster. r²SCAN in the DFT code relaxed the atoms without spin, in a cell whose volume the potential had set, and HSE06 was run on the result. A gap lies between a cell's highest filled and lowest empty levels at Γ, so tail and defect states count. The formation energy is from the elements' crystals and O₂ and N₂ molecules, with no correction. The quench is many orders of magnitude faster than any real melt's, and the glass has no hydrogen or pores, so a deposited film may be denser or lighter. This composition may crystallise or unmix when it is really melted.", "check_against_measurements": {"summary": "This method's density was compared with 56 measurements on bulk silicate, aluminate and oxynitride glasses, of which 23 were new after the potential's last refit. It was 4% low on average and 11% low at worst, in the only glass with Ta, and a change between two glasses was off by 3.7% (root mean square). Only one glass had Ti, and every one with nitrogen also had Mg, Sr, Sc, Y or La. The number density is the same quantity over the known mean mass, so it has the same errors. No deposited film was compared, and nor was any gap, formation energy or coordination number.", "properties": {"density": {"bar": "met", "least_change_taken_as_resolved": "8%"}, "number density": {"bar": "met", "least_change_taken_as_resolved": "8%"}}}, "density_g_per_cm3": {"mean": 4.283, "standard_error": 0.014}, "atoms_per_nm3": {"mean": 71.358, "standard_error": 0.244}, "mean_coordination": {"mean": 5.183, "standard_error": 0.012}, "formation_energy_ev_per_atom": {"mean": -3.235, "standard_error": 0.007}, "r2scan_gap_ev": {"mean": 4.302, "standard_error": 0.099}, "hse06_gap_ev": {"mean": 5.456, "standard_error": 0.104}, "each_glass_density_g_per_cm3": [4.304, 4.181, 4.378, 4.306, 4.224, 4.278, 4.256, 4.285, 4.363, 4.257, 4.282, 4.207, 4.362, 4.259, 4.346, 4.245], "neighbours": {"Si": {"O": {"number": 4.006, "distance_angstrom": 1.633}}, "Ta": {"O": {"number": 5.554, "distance_angstrom": 1.99}}, "Y": {"O": {"number": 6.588, "distance_angstrom": 2.366}}}, "small_cells": {"asked": 6, "relaxed": 6, "with_hse06": 6, "whose_relaxation_ended_early": 0, "with_crystalline_order": 0}, "run_times": ["a learned potential's quench at 7 K/ps in LAMMPS, 4 melts to a run, 4 runs (400 to 403 atoms): 3,582 to 3,655 s each on 4 vCPUs (AMD EPYC).", "a learned potential's quench of 6 small cells in LAMMPS (78 atoms): 166 s on 4 vCPUs (Intel Xeon).", "r²SCAN relaxation, 6 runs (78 to 79 atoms): 29 to 130 s each on 16 vCPUs (AMD EPYC, Intel Xeon).", "r²SCAN single point, 6 runs (78 to 79 atoms): 6 to 14 s each on 16 vCPUs (AMD EPYC, Intel Xeon).", "HSE06 single point, 6 runs (78 to 79 atoms): 14 to 31 s each on 16 vCPUs (AMD EPYC)."]}